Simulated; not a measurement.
{"formula": "V2MoO8", "space_group": "Cmm2", "property": "pair of antisites", "of": {"defect": "Mo and V on each other's sites", "charge": 0}, "method": {"name": "r²SCAN+rVV10 supercell, relaxed in a fixed cell", "program": "dft", "known_error": "It wasn't checked against measurement; in seven tests a larger cell changed it by up to 0.34 eV, and may change it by more where the two atoms aren't neighbours or leave their sites."}, "notes": ["Two nearby atoms of unlike elements, from among Mo and V, were exchanged in a supercell of 99 atoms that repeats every 10.9 Å, and all atoms were relaxed in the fixed cell.", "Only the neutral defect was calculated, though in a crystal with a gap a charged one may cost less.", "The remaining notes are on the crystal's structure and ground state.", "A real form can lie above another if it is made at high pressure or temperature. DFT can also misrank two forms, as r²SCAN puts rutile above anatase, and hcp Co above bcc.", "The gap in r²SCAN+rVV10 is typically 20 to 30% too narrow, by our tests."], "caution": "Some of these results are doubtful; see the notes after them.", "structure": {"cell": {"a": 3.641, "b": 19.144, "c": 4.062}, "sites": [["V", "4e", 0, 0.1878, 0], ["Mo", "2a", 0, 0, 0.0238], ["O", "2a", 0, 0, 0.6062], ["O", "2b", 0, 0.5, 0.1215], ["O", "4e", 0, 0.0978, 0.0993], ["O", "4e", 0, 0.1869, 0.6101], ["O", "4e", 0, 0.291, 0.0839]], "relaxed_in": "r²SCAN+rVV10", "starting_structure": "a calculated one from the Materials Project"}, "values": {"energy_to_exchange_two_nearby_atoms_eV": -0.25}, "ground_state": {"method": "r²SCAN+rVV10", "program": "dft", "energy_above_hull_meV_per_atom": 44, "magnetic_order": "none"}, "notes_on_the_results": {"notes": ["Another defect let the crystal relax to a form that is 2 meV per atom lower, so the crystal is unstable at 0 K, and these numbers are for the undistorted form.", "The pair is Mo–V (3.60 Å), whose exchange takes −0.25 eV. Since that is below zero, the crystal is lower with some atoms exchanged than in this order.", "The mean distance to the atoms that were nearest to each site goes from 1.84 to 1.81 Å with V on Mo's site (5 O, which end at 1.60 to 1.97 Å) and from 1.68 to 1.72 Å with Mo on V's site (2 O).", "The crystal's gap in r²SCAN+rVV10 is 1.16 eV, and the swap leaves no level deep in it, and no free electrons or holes.", "A learned potential (PET-OMat) finds the crystal itself ready to distort, which may be its own error, so DFT started from the undistorted crystal. Other minima weren't looked for, and one may be lower.", "The remaining notes are on the crystal's structure and ground state.", "Another structure of this formula, one from the Materials Project in space group Cm, lies 17 meV per atom below the crystal."]}, "run_times": {"this_property": ["The learned potential PET-OMat, relaxations of a supercell with an antisite pair (99 atoms, 1 defect position): 2.2 min on 16 vCPUs (AMD EPYC).", "r²SCAN+rVV10 relaxation in a fixed cell, 2 runs (99 atoms, 6 k-points): 65 s (9 steps) and 72 s (7 steps) on 16 vCPUs (AMD EPYC).", "r²SCAN+rVV10 single point, 3 runs (99 atoms): from 45 s (6 k-points, spin-polarised) to 65 s (3×3×3 k-mesh) on 16 vCPUs (AMD EPYC), summing to 2.6 min.", "r²SCAN+rVV10 single point, 2 runs (11 atoms): 10 s (54 k-points) and 16 s (243 k-points) on 4 vCPUs (AMD EPYC).", "Together these used 1.9 vCPU-hours.", "Its runs, timed or not, include those on the perfect crystal."]}}